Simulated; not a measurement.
{"property": "binding energies and charge levels of a defect pair", "host": "α-Al₂O₃", "formula": "Al2O3", "space_group": "R-3c", "defect": "Mg on a site of Al next to a vacancy of Al", "symbol": "Mg_Al–v_Al", "method": "The defects' values and the gaps are calculated by DFT, and not measured. The main ones are the hybrid HSE06's, with PBE0's and r²SCAN's beside them where those were obtained. The program is the DFT code (and for some runs version 0.2.0), a plane-wave PAW code, at 420 eV, with one mean-value k-point in each supercell. In every functional the cell is held at r²SCAN's lattice, and the host's sites and the distances between them are r²SCAN's. At each charge r²SCAN relaxed many starts in the small cell (sites, bonds made or broken, spins and random moves), and the best of those in the main cell. HSE06 then relaxed the best few at the charges that might be stable, with further starts where a carrier might settle on one atom. PBE0, whose gap is wider, relaxed HSE06's lowest states again. Charged cells have Kumagai and Oba's correction (Phys. Rev. B 89, 195205), by our own code, with the static permittivity. Band edges are the perfect crystal's in the same functional, a hybrid's from a coarse mesh plus r²SCAN's change to a fine one, and they aren't shifted to the measured gap. As a check of the size, r²SCAN's lowest structures were relaxed again in the large cell. There is no spin–orbit coupling, dispersion term or vibrational energy. Each run's spin is collinear and fixed. Open shells with no net spin were tried only on dangling bonds in a covalent crystal, or where some moments had turned over by themselves. Holes on separate anions were mostly tried only with parallel spins, so their net spin is undecided.", "known_error": "Against 60 measured levels of pairs, most of them in Si and none a deep one in an oxide, this method's HSE06 missed by 0.09 eV on average and by at most 0.42, so close levels or spins may be in the wrong order, and 14 of the 60 came out metastable or at or beyond a band's edge. Against 18 measured binding energies HSE06 missed by 0.21 eV on average and by at most 0.74, nearly always binding too strongly. Other functionals' values weren't checked against measurements. Levels in wide-gap oxides and nitrides are probably less sure, since they move with the share of exact exchange. The large cell moved about 95% of r²SCAN's levels and bindings by 0.09 eV or less, though it tends to move a layered host's further. Searching 61 defects again, with three times the random moves, found a lower state in HSE06 for 5 of them, by 0.2 to 0.5 eV, and at 7 of 183 stable charges.", "definitions": "The two parts are nearest neighbours of their kinds of site, and an interstitial lies beside its partner or on an atom beside it. A binding energy is the separate parts' energy less the pair's, so it's positive where they attract. At a fixed charge the parts share it in the cheapest way that their counted states allow, which may leave a hole (h⁺) or an electron (e⁻) to the crystal. At a given Fermi level each has its own stable charge, and electrons come and go at that level. A neutral defect is the lowest of its neutral state and its charged ones with their carriers given to the crystal, at the band's edge or self-trapped. Each charge has the lowest sites, shape and spin that were found for it, so a level may join states on unlike sites. Levels are thermodynamic. Stable charges, structures and unlabelled values are HSE06's. A level at or just beyond an edge is of a localised state, and may lie inside the real gap, above all where HSE06's is too narrow. Another functional's values are for the same charges, from its own valence band, and may lie outside its own gap. They're left out where no such state was obtained in it, or its lowest isn't counted. A state isn't counted if a carrier has over 30% of its weight spread on the far half of the atoms, so shallow, hydrogen-like levels are missing, and such a donor or acceptor shows as charged across the gap. Nor is one in which the host breaks down at an extreme charge, by joining its anions with more holes than the parts bring or by further atoms leaving their sites, though most that have a milder charge's shape do count, as do most pairs with v_O at +2. Such states weren't searched in full. A state's energy is its cell's less the perfect cell's, with its electrons exchanged at the valence band's top and no reservoir for its atoms. Its nearest atoms are in Å from its middle. An atom's moment is the spin in its share of the cell, which can be a neighbour's dangling bond's. A small v is a vacancy.", "notes_with_values_in_HSE06_unless_they_name_another_method": ["Some of these results are doubtful; see the notes after them."], "band_gap_eV": {"HSE06": 8.11, "PBE0": 8.86, "r2SCAN": 7.14}, "binding_energies": {"at_fixed_charge": [{"reaction": "Mg_Al(0) + v_Al(+2) → Mg_Al–v_Al(+2)", "binding_eV": {"HSE06": 0.85, "PBE0": 0.85}}, {"reaction": "Mg_Al(-1) + v_Al(+2) → Mg_Al–v_Al(+1)", "binding_eV": {"HSE06": 1.02, "PBE0": 1.02}}, {"reaction": "Mg_Al(-1) + v_Al(+1) → Mg_Al–v_Al(0)", "binding_eV": {"HSE06": 0.65, "PBE0": 0.65}}, {"reaction": "Mg_Al(-1) + v_Al(0) → Mg_Al–v_Al(-1)", "binding_eV": {"HSE06": 0.23, "PBE0": 0.23, "r2SCAN": 0.1, "r2SCAN_in_the_large_cell": 0.1}}, {"reaction": "Mg_Al(-1) + v_Al(-1) → Mg_Al–v_Al(-2)", "binding_eV": {"HSE06": -0.06, "PBE0": -0.08, "r2SCAN": -0.18, "r2SCAN_in_the_large_cell": -0.14}}, {"reaction": "Mg_Al(-1) + v_Al(-2) → Mg_Al–v_Al(-3)", "binding_eV": {"HSE06": -0.29, "PBE0": -0.29, "r2SCAN": -0.42, "r2SCAN_in_the_large_cell": -0.44}}, {"reaction": "Mg_Al(-1) + v_Al(-3) → Mg_Al–v_Al(-4)", "binding_eV": {"HSE06": -1.12, "PBE0": -1.12, "r2SCAN": -1.15, "r2SCAN_in_the_large_cell": -1.19}}], "by_fermi_level_in_HSE06": [{"fermi_level": "the valence band's top", "reaction": "Mg_Al(+1) + v_Al(+3) + 2 e⁻ → Mg_Al–v_Al(+2)", "binding_eV": {"HSE06": 0.55}}, {"fermi_level": "mid-gap", "reaction": "Mg_Al(-1) + v_Al(-3) → Mg_Al–v_Al(-4)", "binding_eV": {"HSE06": -1.12}}, {"fermi_level": "the conduction band's bottom", "reaction": "Mg_Al(-1) + v_Al(-3) → Mg_Al–v_Al(-4)", "binding_eV": {"HSE06": -1.12}}], "between_neutral_defects_in_HSE06": {"binding_eV": {"HSE06": 1.06}, "with_their_carriers_in_the_crystal": []}}, "stable_charges_in_HSE06": [2, 1, 0, -1, -2, -3, -4], "charge_transition_levels": [{"transition": "(+2/+1)", "above_valence_band_eV": {"HSE06": 0.52, "PBE0": 0.9}, "below_conduction_band_in_HSE06_eV": 7.59}, {"transition": "(+1/0)", "above_valence_band_eV": {"HSE06": 1.09, "PBE0": 1.47}, "below_conduction_band_in_HSE06_eV": 7.02}, {"transition": "(0/-1)", "above_valence_band_eV": {"HSE06": 1.52, "PBE0": 1.91}, "below_conduction_band_in_HSE06_eV": 6.58}, {"transition": "(-1/-2)", "above_valence_band_eV": {"HSE06": 1.81, "PBE0": 2.21, "r2SCAN": 1.08, "r2SCAN_in_the_large_cell": 1.03}, "below_conduction_band_in_HSE06_eV": 6.3}, {"transition": "(-2/-3)", "above_valence_band_eV": {"HSE06": 1.87, "PBE0": 2.24, "r2SCAN": 1.25, "r2SCAN_in_the_large_cell": 1.25}, "below_conduction_band_in_HSE06_eV": 6.23}, {"transition": "(-3/-4)", "above_valence_band_eV": {"HSE06": 2.72, "PBE0": 3.11, "r2SCAN": 2.04, "r2SCAN_in_the_large_cell": 2.01}, "below_conduction_band_in_HSE06_eV": 5.38}], "parts_alone": {"Mg_Al": {"stable_charges_in_HSE06": [1, 0, -1], "charge_transition_levels": [{"transition": "(+1/0)", "above_valence_band_eV": {"HSE06": 0.28, "PBE0": 0.66}, "below_conduction_band_in_HSE06_eV": 7.82}, {"transition": "(0/-1)", "above_valence_band_eV": {"HSE06": 0.69, "PBE0": 1.06, "r2SCAN": 0.21, "r2SCAN_in_the_large_cell": 0.2}, "below_conduction_band_in_HSE06_eV": 7.42}]}, "v_Al": {"stable_charges_in_HSE06": [3, 2, 1, 0, -1, -2, -3], "charge_transition_levels": [{"transition": "(+3/+2)", "above_valence_band_eV": {"HSE06": 0.02, "PBE0": 0.39}, "below_conduction_band_in_HSE06_eV": 8.09}, {"transition": "(+2/+1)", "above_valence_band_eV": {"HSE06": 0.72, "PBE0": 1.1}, "below_conduction_band_in_HSE06_eV": 7.39}, {"transition": "(+1/0)", "above_valence_band_eV": {"HSE06": 1.1, "PBE0": 1.48, "r2SCAN": 0.3, "r2SCAN_in_the_large_cell": 0.31}, "below_conduction_band_in_HSE06_eV": 7.01}, {"transition": "(0/-1)", "above_valence_band_eV": {"HSE06": 1.52, "PBE0": 1.9, "r2SCAN": 0.79, "r2SCAN_in_the_large_cell": 0.79}, "below_conduction_band_in_HSE06_eV": 6.59}, {"transition": "(-1/-2)", "above_valence_band_eV": {"HSE06": 1.65, "PBE0": 2.03, "r2SCAN": 1.02, "r2SCAN_in_the_large_cell": 0.95}, "below_conduction_band_in_HSE06_eV": 6.46}, {"transition": "(-2/-3)", "above_valence_band_eV": {"HSE06": 1.89, "PBE0": 2.27, "r2SCAN": 1.31, "r2SCAN_in_the_large_cell": 1.26}, "below_conduction_band_in_HSE06_eV": 6.21}]}}, "states": [{"method": "HSE06", "charge": 2, "stable_for_fermi_levels_eV": [0.0, 0.52], "net_spin_μB": 2, "structure": "One Mg lies on a 6-fold site of Al, with 5 O at 1.89 to 2.13 Å. A 6-fold site of Al is empty, 3.64 Å from the Mg. Of the host's other atoms, these have drawn together: O–O from 2.73 to 1.31 Å. Its largest moments, in μB, are 0.79 on O, 0.77 on O, 0.73 on O, -0.54 on O and -0.35 on O. With opposed moments it may be a broken-symmetry stand-in, in which case the true spin state and the gaps to other spins may differ.", "energy_eV": {"HSE06": -833.203}, "of_which_Kumagai_Oba_correction_eV": 0.432, "nearest_atoms": ["Mg 1.22 -0.69 1.16", "O -0.90 -0.64 -1.08", "O -1.72 -0.72 -2.09", "O 2.96 -0.80 1.88", "O 0.36 0.91 1.81", "O 0.11 -2.13 1.84", "O -1.90 1.91 -2.60", "O 1.82 -1.92 -0.38", "O -0.40 2.38 -0.30", "O -3.11 0.56 -0.24", "O 1.79 0.59 -0.44", "O 0.44 0.66 -2.76"], "next_state_found": {"method": "HSE06", "higher_by_eV": {"HSE06": 0.01}, "net_spin_μB": 4, "structure": "One Mg lies on a 6-fold site of Al, with 5 O at 1.89 to 2.13 Å. A 6-fold site of Al is empty, 3.64 Å from the Mg. Of the host's other atoms, these have drawn together: O–O from 2.73 to 1.31 Å. Its largest moments, in μB, are 0.79 on O, 0.77 on O, 0.73 on O, 0.58 on O, 0.36 on O and 0.20 on O."}}, {"method": "HSE06", "charge": 1, "stable_for_fermi_levels_eV": [0.52, 1.09], "net_spin_μB": 3, "structure": "One Mg lies on a 6-fold site of Al, with 5 O at 1.89 to 2.10 Å. A 6-fold site of Al is empty, 3.63 Å from the Mg. Of the host's other atoms, these have drawn together: O–O from 2.73 to 1.48 Å. Its largest moments, in μB, are 0.79 on O, 0.78 on O and 0.75 on O.", "energy_eV": {"HSE06": -832.686}, "of_which_Kumagai_Oba_correction_eV": 0.049, "nearest_atoms": ["Mg 1.22 -0.68 1.16", "O -0.80 -0.71 -0.97", "O -1.69 -0.77 -2.15", "O 2.96 -0.81 1.89", "O 0.12 -2.12 1.81", "O 0.36 0.91 1.83", "O -1.92 1.94 -2.59", "O 1.82 -1.94 -0.36", "O -0.40 2.37 -0.30", "O -3.09 0.55 -0.25", "O 1.79 0.59 -0.42", "O 0.42 0.66 -2.72"], "next_state_found": {"method": "HSE06", "higher_by_eV": {"HSE06": 0.0}, "net_spin_μB": 1, "structure": "One Mg lies on a 6-fold site of Al, with 5 O at 1.89 to 2.10 Å. A 6-fold site of Al is empty, 3.64 Å from the Mg. Of the host's other atoms, these have drawn together: O–O from 2.73 to 1.48 Å. Its largest moments, in μB, are 0.79 on O, 0.78 on O and -0.75 on O. With opposed moments it may be a broken-symmetry stand-in, in which case the true spin state and the gaps to other spins may differ."}}, {"method": "HSE06", "charge": 0, "stable_for_fermi_levels_eV": [1.09, 1.52], "net_spin_μB": 2, "structure": "One Mg lies on a 6-fold site of Al, with 5 O at 1.90 to 2.07 Å. A 6-fold site of Al is empty, 3.61 Å from the Mg. Of the host's other atoms, these have drawn together: O–O from 2.73 to 1.48 Å. Its largest moments, in μB, are 0.78 on O and 0.78 on O.", "energy_eV": {"HSE06": -831.598}, "of_which_Kumagai_Oba_correction_eV": 0, "nearest_atoms": ["Mg 1.22 -0.68 1.14", "O -0.84 -0.78 -0.91", "O -1.71 -0.80 -2.10", "O 2.95 -0.81 1.90", "O 0.36 0.91 1.84", "O 0.12 -2.12 1.82", "O 1.82 -1.93 -0.36", "O -1.97 1.96 -2.55", "O 1.82 0.60 -0.38", "O -0.40 2.39 -0.28", "O -3.10 0.54 -0.23", "O 0.36 0.70 -2.64", "Al -1.12 0.77 -3.68"], "next_state_found": {"method": "HSE06", "higher_by_eV": {"HSE06": 0.19}, "net_spin_μB": 4, "structure": "One Mg lies on a 6-fold site of Al, with 6 O at 1.95 to 2.08 Å. A 6-fold site of Al is empty, 2.79 Å from the Mg. Its largest moments, in μB, are 0.83 on O, 0.82 on O, 0.80 on O, 0.78 on O and 0.10 on O."}}, {"method": "HSE06", "charge": -1, "stable_for_fermi_levels_eV": [1.52, 1.81], "net_spin_μB": 1, "structure": "One Mg lies on a 6-fold site of Al, with 5 O at 1.90 to 2.07 Å. A 6-fold site of Al is empty, 3.61 Å from the Mg. Of the host's other atoms, these have drawn together: O–O from 2.73 to 1.48 Å. Its largest moments, in μB, are 0.79 on O.", "energy_eV": {"HSE06": -830.076}, "of_which_Kumagai_Oba_correction_eV": 0.268, "nearest_atoms": ["Mg 1.22 -0.68 1.14", "O -0.76 -0.83 -0.91", "O -1.67 -0.80 -2.08", "O 2.95 -0.81 1.90", "O 0.13 -2.13 1.83", "O 0.36 0.91 1.85", "O -3.03 0.53 -0.20", "O 1.83 -1.93 -0.36", "O -1.96 1.97 -2.57", "O 1.82 0.60 -0.37", "O -0.40 2.38 -0.27", "O 0.37 0.70 -2.63", "Al -1.12 0.78 -3.68"], "next_state_found": {"method": "HSE06", "higher_by_eV": {"HSE06": 0.08}, "net_spin_μB": 3, "structure": "One Mg lies on a 6-fold site of Al, with 6 O at 1.93 to 2.11 Å. A 6-fold site of Al is empty, 3.57 Å from the Mg. Its largest moments, in μB, are 0.81 on O, 0.78 on O, 0.78 on O and 0.13 on O."}}, {"method": "HSE06", "charge": -2, "stable_for_fermi_levels_eV": [1.81, 1.87], "net_spin_μB": 2, "structure": "One Al lies between the sites, with 6 O at 1.86 to 1.94 Å. One Mg lies on a 6-fold site of Al, with 6 O at 1.95 to 2.09 Å. A 6-fold site of Al is empty, 1.95 Å from the Al and 2.71 Å from the Mg. A 6-fold site of Al is empty, 1.90 Å from the Al and 5.06 Å from the Mg. The two empty sites are 3.85 Å apart. Those two atoms are 3.59 Å apart. Its largest moments, in μB, are 0.82 on O and 0.80 on O.", "energy_eV": {"HSE06": -828.27}, "of_which_Kumagai_Oba_correction_eV": 0.888, "nearest_atoms": ["Al -0.57 -0.33 -0.61", "Mg 1.72 1.02 1.79", "O 0.31 1.02 0.31", "O 1.07 -0.45 -1.61", "O 0.17 -1.82 0.39", "O -1.49 -1.71 -1.56", "O -1.32 1.16 -1.60", "O -2.22 -0.22 0.36", "O 0.95 -0.42 2.87", "O 1.04 2.62 2.69", "O 3.54 0.89 2.69", "O 2.59 -0.26 0.45", "O 2.55 2.35 0.42", "O -2.09 -0.33 -3.96", "O -1.31 0.98 2.78", "O 0.19 -1.64 -3.97", "O -1.32 -1.67 2.79", "O 0.19 1.05 -3.99", "Al -0.62 -0.41 -5.06", "Al -0.65 -0.35 3.89"], "next_state_found": {"method": "HSE06", "higher_by_eV": {"HSE06": 0.05}, "net_spin_μB": 2, "structure": "One Mg lies on a 6-fold site of Al, with 6 O at 1.93 to 2.11 Å. A 6-fold site of Al is empty, 3.57 Å from the Mg. Its largest moments, in μB, are 0.81 on O, 0.79 on O and 0.12 on O."}}, {"method": "HSE06", "charge": -3, "stable_for_fermi_levels_eV": [1.87, 2.72], "net_spin_μB": 1, "structure": "One Al lies between the sites, with 6 O at 1.86 to 1.95 Å. One Mg lies on a 6-fold site of Al, with 6 O at 1.95 to 2.09 Å. A 6-fold site of Al is empty, 1.95 Å from the Al and 2.70 Å from the Mg. A 6-fold site of Al is empty, 1.90 Å from the Al and 5.06 Å from the Mg. The two empty sites are 3.85 Å apart. Those two atoms are 3.58 Å apart. Its largest moments, in μB, are 0.82 on O.", "energy_eV": {"HSE06": -826.396}, "of_which_Kumagai_Oba_correction_eV": 1.76, "nearest_atoms": ["Al -0.57 -0.33 -0.61", "Mg 1.72 1.02 1.79", "O 0.31 1.02 0.31", "O 0.16 -1.82 0.40", "O 1.08 -0.47 -1.58", "O -1.33 1.15 -1.59", "O -1.49 -1.72 -1.55", "O -2.22 -0.23 0.37", "O 0.96 -0.42 2.87", "O 1.04 2.63 2.68", "O 3.54 0.89 2.69", "O 2.59 -0.26 0.46", "O 2.55 2.35 0.42", "O -1.31 0.98 2.79", "O -1.32 -1.67 2.80", "O -2.12 -0.34 -3.95", "O 0.19 -1.69 -3.95", "O 0.21 0.99 -3.96", "Al -0.58 -0.35 -4.95", "Al -0.64 -0.35 3.90"], "next_state_found": {"method": "HSE06", "higher_by_eV": {"HSE06": 0.47}, "net_spin_μB": 1, "structure": "One Mg lies between the sites, with 6 O at 2.02 to 2.03 Å. A 6-fold site of Al is empty, 1.92 Å from the Mg. A 6-fold site of Al is empty, 1.93 Å from the Mg. The two empty sites are 3.85 Å apart. Its largest moments, in μB, are 0.80 on O."}}, {"method": "HSE06", "charge": -4, "stable_for_fermi_levels_eV": [2.72, 8.11], "net_spin_μB": 0, "structure": "One Al lies between the sites, with 6 O at 1.85 to 1.94 Å. One Mg lies on a 6-fold site of Al, with 6 O at 1.86 to 2.20 Å. A 6-fold site of Al is empty, 1.95 Å from the Al and 2.62 Å from the Mg. A 6-fold site of Al is empty, 1.90 Å from the Al and 5.06 Å from the Mg. The two empty sites are 3.85 Å apart. Those two atoms are 3.55 Å apart.", "energy_eV": {"HSE06": -823.672}, "of_which_Kumagai_Oba_correction_eV": 2.98, "nearest_atoms": ["Al -0.55 -0.31 -0.63", "Mg 1.67 0.95 1.84", "O 0.32 1.05 0.28", "O 0.93 -0.45 2.79", "O 1.10 -0.45 -1.59", "O -1.31 1.17 -1.61", "O -1.48 -1.70 -1.58", "O -2.21 -0.20 0.35", "O 0.17 -1.82 0.35", "O 1.05 2.65 2.67", "O 3.56 0.91 2.68", "O 2.62 -0.24 0.43", "O 0.21 -1.67 -3.96", "O -2.10 -0.31 -3.97", "O -1.32 1.02 2.76", "O 0.22 1.01 -3.97", "O -1.37 -1.67 2.76", "O 2.57 2.36 0.41", "Al -0.56 -0.35 3.76", "Al -0.56 -0.32 -4.98"]}], "search": {"charges_tried": [-6, -5, -4, -3, -2, -1, 0, 1, 2], "r2SCAN_relaxations_in_the_small_cell": 742, "r2SCAN_relaxations_in_the_main_cell": 85, "HSE06_relaxations": 58}, "host_crystal": {"lattice": "relaxed in r²SCAN", "primitive_cell_Å": ["-4.7587 0.0000 0.0000", "2.3794 -4.1212 0.0000", "-2.3794 1.3737 4.3315"], "atoms_Å": ["Al -4.7587 0.0000 1.9243", "Al 0.0000 -2.7474 2.4072", "Al -2.3794 -1.3737 0.2415", "Al -2.3794 -1.3737 4.0901", "O -3.3008 0.0000 3.2487", "O -1.4579 -2.7474 1.0829", "O -3.1083 -2.8586 3.2487", "O -1.6504 0.1112 1.0829", "O -0.7289 -1.2626 3.2487", "O -4.0298 -1.4849 1.0829"], "static_permittivity_in_r2SCAN_xx_yy_zz": [9.3, 9.3, 11.3], "supercells": {"small": {"atoms": 80, "nearest_image_Å": 9.5}, "main": {"atoms": 190, "nearest_image_Å": 12.7, "matrix": [[-2, -3, -1], [0, 2, -1], [3, 0, -1]], "k_point": [0.23, -0.23, -0.25]}, "large": {"atoms": 380, "nearest_image_Å": 16.1}}}, "notes_on_the_results": {"notes_with_values_in_HSE06_unless_they_name_another_method": ["Mg_Al–v_Al(+2) is metastable: in r²SCAN the same atoms are 0.69 eV lower as another defect, which isn't counted and wasn't itself searched. There: One O lies 0.84 Å from a 6-fold site of Al, with 2 O at 1.31 to 1.44 Å. One Mg lies on a 6-fold site of Al, with 5 O at 1.91 to 2.04 Å. A 4-fold site of O is empty, 1.73 Å from the O and 1.93 Å from the Mg. Those two atoms are 3.08 Å apart. Of the host's other atoms, these have drawn apart: O–Al from 1.97 to 2.67 Å.", "Mg_Al–v_Al(+2) has another spin within 0.1 eV, so its spin is undecided.", "Mg_Al–v_Al(+2) has more bonds between the host's anions than at -4, so its further holes may be held by the rearranged host as much as by the defect.", "Mg_Al–v_Al(+1) is metastable: in r²SCAN the same atoms are 0.51 eV lower as another defect, which isn't counted and wasn't itself searched. There: One O lies 0.87 Å from a 6-fold site of Al, with 2 O at 1.39 to 1.45 Å. One Mg lies on a 6-fold site of Al, with 5 O at 1.89 to 2.10 Å. A 4-fold site of O is empty, 1.75 Å from the O and 2.12 Å from the Mg. Those two atoms are 3.21 Å apart. Its largest moments, in μB, are 0.35 on O, 0.16 on O and 0.14 on O.", "Mg_Al–v_Al(+1) has another spin within 0.1 eV, so its spin is undecided.", "Mg_Al–v_Al(+1) has more bonds between the host's anions than at -4, so its further holes may be held by the rearranged host as much as by the defect.", "Mg_Al–v_Al(0) is metastable: in r²SCAN the same atoms are 0.36 eV lower as another defect, which isn't counted and wasn't itself searched. There: One O lies 0.87 Å from a 6-fold site of Al, with 2 O at 1.47 Å. One Mg lies on a 6-fold site of Al, with 5 O at 1.89 to 2.09 Å. A 4-fold site of O is empty, 1.73 Å from the O and 2.11 Å from the Mg. Those two atoms are 3.21 Å apart.", "Mg_Al–v_Al(-1) has another spin within 0.1 eV, so its spin is undecided.", "Mg_Al–v_Al(-4) has a charge correction of 3.0 eV, so its energy is less sure.", "Mg_Al–v_Al(-4) fits a point charge poorly, so its correction may be off by 0.2 eV, by a rough estimate.", "In r²SCAN, at some Fermi levels, the atoms of Mg_Al–v_Al are lower as another defect of charge 0, which isn't counted. There: One O lies 0.87 Å from a 6-fold site of Al, with 2 O at 1.47 Å. One Mg lies on a 6-fold site of Al, with 5 O at 1.89 to 2.09 Å. A 4-fold site of O is empty, 1.73 Å from the O and 2.11 Å from the Mg. Those two atoms are 3.21 Å apart.", "v_Al(+3) is metastable: in r²SCAN the same atoms are 0.75 eV lower as another defect, which isn't counted and wasn't itself searched. There: One O lies 0.86 Å from a 6-fold site of Al, with 2 O at 1.38 to 1.45 Å. A 4-fold site of O is empty, 1.73 Å from the O. Its largest moments, in μB, are 0.49 on O, 0.44 on O, 0.20 on O and 0.14 on O.", "v_Al(+3) has another spin within 0.1 eV, so its spin is undecided.", "v_Al(+3) has more bonds between the host's anions than at -3, so its further holes may be held by the rearranged host as much as by the defect.", "v_Al(+2) is metastable: in r²SCAN the same atoms are 0.35 eV lower as another defect, which isn't counted and wasn't itself searched. There: One O lies 0.87 Å from a 6-fold site of Al, with 2 O at 1.38 to 1.45 Å. A 4-fold site of O is empty, 1.74 Å from the O. Its largest moments, in μB, are 0.41 on O, 0.17 on O and 0.13 on O.", "v_Al(+2) has more bonds between the host's anions than at -3, so its further holes may be held by the rearranged host as much as by the defect.", "v_Al(+1) has more bonds between the host's anions than at -3, so its further holes may be held by the rearranged host as much as by the defect.", "v_Al(0) has another spin within 0.1 eV, so its spin is undecided.", "In r²SCAN, at some Fermi levels, the atoms of v_Al are lower as another defect of charge +2, which isn't counted. There: One O lies 0.87 Å from a 6-fold site of Al, with 2 O at 1.38 to 1.45 Å. A 4-fold site of O is empty, 1.74 Å from the O. Its largest moments, in μB, are 0.41 on O, 0.17 on O and 0.13 on O."]}, "run_times": ["search of many r²SCAN relaxations, four at a time, in the small cell, 13 runs (79 to 80 atoms): 480 to 1,907 s each on 16 vCPUs (AMD EPYC).", "r²SCAN relaxation, in the main cell, 86 runs: 32 to 412 s each on 8 vCPUs (AMD EPYC, Intel Xeon).", "HSE06 band edges, in the primitive cell (10 atoms): 9 s on 32 vCPUs (AMD EPYC).", "r²SCAN band edges, in the primitive cell, 2 runs (10 atoms): 8 to 29 s each on 32 vCPUs (AMD EPYC).", "HSE06 relaxation, in the main cell, 59 runs: 5 to 29 s each on one H100.", "r²SCAN relaxation, in the large cell: 32 s on 32 vCPUs (AMD EPYC).", "r²SCAN relaxation, in the large cell, 7 runs: 5 to 10 s each on one H100.", "PBE0 relaxation, in the main cell, 8 runs: 5 to 8 s each on one H100.", "PBE0 band edges, in the primitive cell (10 atoms): 10 s on 32 vCPUs (AMD EPYC)."]}